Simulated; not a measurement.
{"formula": "KAgCoBr4", "space_group": "I-4", "property": "Bader charges", "method": {"name": "r²SCAN+U+rVV10 (U = 2.3 eV on Co), with Bader's analysis of the density", "program": "our DFT code", "known_error": "In our tests on over 100 crystals, our DFT code's and VASP's mean charges of an element differed by 0.01 e in the median, and by about 0.3 e at most, in perchlorates, where our DFT code's match a calculation with all the electrons."}, "notes": ["A Bader charge is not an oxidation state: in a salt it's usually smaller, and in an alloy it also counts how the atoms share the space.", "Our own script averages the atoms' charges, and gives any maximum of the density on a bond between two like atoms of a non-metal or metalloid to those atoms.", "The remaining notes are on the crystal's structure and ground state.", "In our tests on five chlorides and bromides, the gap in r²SCAN with a U was up to 1.5 eV too narrow.", "r²SCAN+U+rVV10 can choose the wrong magnetic order, or give one to a crystal that really has none."], "caution": "The crystal's structure or ground state is in some doubt; see the notes after the results.", "structure": {"cell": {"a": 7.307, "c": 8.279}, "sites": [["K", "2a", 0, 0, 0], ["Ag", "2b", 0, 0, 0.5], ["Co", "2c", 0, 0.5, 0.25], ["Br", "8g", 0.1962, 0.2441, 0.3323]], "relaxed_in": "r²SCAN+U+rVV10 (U = 2.3 eV on Co)", "starting_structure": "a calculated one from the Alexandria database"}, "values": {"mean_charges_e": {"K": 0.85, "Ag": 0.48, "Co": 1.08, "Br": -0.6}, "mean_basin_volumes_Å3": {"K": 21.5, "Ag": 22.6, "Co": 15.8, "Br": 38.0}}, "ground_state": {"method": "r²SCAN+U+rVV10", "program": "our DFT code", "energy_above_hull_meV_per_atom": 72, "magnetic_order": "ferromagnetic", "kind_of_order_is_decided_in_this_method": false}, "notes_on_the_results": {"notes": ["The basins leave out 4% of the cell, where the density is under 0.001 electrons per bohr³.", "The remaining notes are on the crystal's structure and ground state.", "The crystal's relaxation moved far from the starting structure.", "The magnetic order is undecided, since the lowest states are too close to rank with confidence."]}, "run_times": {"this_property": ["Our DFT code, r²SCAN+U+rVV10 single point with Bader charges (7 atoms, 192 k-points, spin-polarised): 2.4 min on 4 vCPUs (Intel Xeon)."]}}